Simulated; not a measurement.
{"material": "P-6m2 MoP(10-11) on P6₃/mmc NiAs(10-10)", "family": "joints between two conductors", "design": {"substrate": "NiAs", "film": "MoP", "fit": 1}, "method": "One abrupt interface between two stoichiometric slabs in vacuum, at 0 K, with the film strained to the substrate. Indices are on the axes of each space group's standard setting. Each crystal was relaxed beforehand in r²SCAN+rVV10 in VASP. The learned potential PET-MAD ranked its faces and endings, and with D3 chose the arrangement, and but for magnetic metals and some other magnets set the film's thinning and inner displacements and each slab's far face, which DFT holds as they are. r²SCAN+rVV10 in our DFT code (PAW, 480 eV, dipole correction) relaxed up to 6 Å on each side of the interface, and the same atoms of each slab alone, for up to three pairs of endings. The values are those of the pair with the highest work of separation less the cost of its two cuts, which is the potential's less what the bare slabs gain in DFT.", "check_against_measurements": {"summary": "The works were compared with published values for 30 pairs. The 6 pairs of solid elements, whose values rest on estimated surface energies, were 0.27 J/m² off (root mean square), but the 24 of a metal on a carbide, nitride or boride, mostly measured as liquid drops and then raised by 28% (the median by which the solid metals' calculated surface energies exceed their liquids' measured surface tensions), were 1.3 J/m² too high on average, and their differences hardly beat predicting none (1.15 against 1.26 J/m²). The work functions of 41 faces, nearly all of elements, were 0.31 eV off, and 0.11 eV too low on average. Works between other compounds, and the distance, are unchecked. About a fifth of the library was added after this comparison: most of its magnets, ordered alloys and semimetals, every crystal of over 24 atoms, and those with Pr, Nd or a noble gas.", "properties": {"work of separation": {"bar": "missed, with an error in a change of 1.18 J/m², against a bar of 0.45 and 1.44 for predicting no change", "least_change_taken_as_resolved": "1.45 J/m²"}, "contact potential": {"bar": "missed, with an error in a change of 0.41 eV, against a bar of 0.30 and 0.82 for predicting no change", "least_change_taken_as_resolved": "0.45 eV"}}}, "warnings": ["Nothing tests how far the two crystals would react in time, or whether this interface could be grown. Other faces, endings or oxygen contents can give very different values."], "substrate": {"formula": "NiAs", "space_group": "P6_3/mmc", "lattice_lengths_A": [3.593, 3.593, 4.999], "face": "(10-10)", "cells_in_the_ending": 1, "outer_planes_before_relaxing": "As, Ni₂ at 1.0 Å, As at 2.1 Å", "on_the_relaxed_bare_face": "each element's outermost atom lies at a depth of 0.0 Å for As and 1.1 Å for Ni", "bare_work_function_eV": 5.09}, "film": {"formula": "MoP", "space_group": "P-6m2", "lattice_lengths_A": [3.229, 3.229, 3.18], "face": "(10-11)", "cells_in_the_ending": 1, "outer_planes_before_relaxing": "Mo, P at 0.4 Å, Mo at 2.1 Å, P at 2.5 Å", "on_the_relaxed_bare_face": "each element's outermost atom lies at a depth of 0.0 Å for P and 0.1 Å for Mo", "note": "The lattice lengths are the unstrained crystal's, and the bare levels the strained film's.", "bare_work_function_eV": 4.71}, "fit": "4 cells of MoP(10-11) on 3 of NiAs(10-10), with [1-210] along [1-21-3], in 53.9 Å² and 96 atoms; the film is strained by +3.4% and −4.8% in the plane and +0.5% along its normal", "values": {"work_of_separation_J_per_m2": 2.05, "shortest_distance_across_A": 2.22, "contact_potential_eV": -0.38}, "standard_errors": {}, "definitions": {"work_of_separation_J_per_m2": "The energy to part the interface into two relaxed slabs, with the film still strained.", "shortest_distance_across_A": "The shortest distance between an atom of the substrate and one of the film.", "contact_potential_eV": "The film's work function less the substrate's, on the bare faces that join."}, "search": ["the learned potential PET-MAD, with D3's dispersion, relaxed 32 placings, and has a work of separation of 2.33 J/m² for this one", "NiAs ends, before relaxing and in one cell of its face, in As, Ni₂ at 1.0 Å, As at 2.1 Å", "MoP ends, before relaxing and in one cell of its face, in Mo, P at 0.4 Å, Mo at 2.1 Å, P at 2.5 Å"], "other_endings": [], "bonding": "shortest distance across 2.22 Å (P–Ni, the film's atom first); contacts within 1.17 times their covalent radii and 0.7 Å of both atoms' shortest: P–Ni 3.7 per nm² at 2.22–2.30 Å, P–As 1.9 per nm² at 2.36 Å, Mo–As 9.3 per nm² at 2.50–2.73 Å, Mo–Ni 9.3 per nm² at 2.77–2.99 Å", "structure": {"cell_A": [[3.593, 4.999, 0.0], [-7.187, 4.999, 0.0], [0.0, 0.0, 38.4]], "symbols": "As Ni Ni As As Ni Ni As As Ni Ni As As Ni Ni As As Ni Ni As As Ni Ni As As Ni Ni As As Ni Ni As As Ni Ni As As Ni Ni As As Ni Ni As As Ni Ni As P Mo P Mo P Mo P Mo P Mo P Mo P Mo P Mo P Mo P Mo P Mo P Mo P Mo P Mo P Mo P Mo P Mo P Mo P Mo P Mo P Mo P Mo P Mo P Mo", "substrate_atoms": 48, "positions_from_the_learned_potential_A": [[-3.59, 6.25, 7.36], [-1.8, 5.04, 8.41], [-1.8, 7.46, 8.41], [-3.6, 3.75, 9.21], [-1.8, 6.25, 10.4], [-0.0, 4.99, 11.37], [-3.59, 2.51, 11.37], [-1.8, 8.75, 12.4], [-3.59, 6.25, 13.43], [-1.76, 5.0, 14.42], [-1.74, 7.51, 14.43], [-3.59, 3.92, 15.4], [-1.79, 6.17, 16.52], [-3.59, 5.04, 17.65], [-3.65, 7.58, 17.47], [-1.67, 8.38, 18.34], [-0.0, 1.25, 7.36], [-5.39, 5.04, 8.41], [-5.39, 7.46, 8.41], [-3.6, 8.75, 9.21], [-5.39, 6.25, 10.4], [-3.59, 4.99, 11.37], [-3.59, 7.51, 11.37], [1.8, 3.75, 12.4], [0.0, 1.25, 13.43], [-5.47, 5.0, 14.52], [-5.38, 7.47, 14.39], [-3.59, 8.66, 15.43], [-5.42, 6.17, 16.64], [-6.92, 5.17, 18.29], [-0.0, 2.56, 17.41], [1.78, 3.84, 18.42], [-0.0, 6.25, 7.36], [1.79, 5.04, 8.41], [-1.8, 2.46, 8.41], [-0.0, 3.75, 9.21], [1.8, 6.25, 10.4], [-3.59, 9.99, 11.37], [0.0, 2.51, 11.37], [-1.8, 3.75, 12.4], [0.0, 6.25, 13.43], [1.83, 4.97, 14.5], [-1.86, 2.49, 14.45], [-0.01, 3.71, 15.41], [1.87, 6.06, 16.63], [-0.08, 5.22, 18.09], [-3.5, 2.47, 17.12], [-1.82, 3.67, 18.25], [-3.84, 7.94, 31.04], [1.26, 4.37, 30.54], [2.71, 5.23, 28.88], [-3.8, 7.88, 28.55], [-2.41, 8.78, 26.79], [2.73, 5.2, 26.45], [2.33, 3.61, 24.67], [-2.42, 8.77, 24.37], [1.69, 5.92, 22.56], [2.33, 3.61, 22.25], [-3.38, 9.51, 20.46], [-4.55, 4.7, 20.32], [-1.14, 4.19, 31.04], [-3.23, 5.62, 30.54], [-1.78, 6.48, 28.88], [-1.11, 4.13, 28.55], [0.29, 5.03, 26.79], [-1.76, 6.45, 26.45], [-2.15, 4.85, 24.67], [0.29, 5.03, 24.35], [-2.81, 7.18, 22.6], [-2.14, 4.85, 22.23], [-0.74, 5.76, 20.28], [1.74, 5.85, 20.22], [-5.64, 5.44, 31.04], [-0.53, 1.87, 30.54], [0.92, 2.73, 28.88], [-5.6, 5.38, 28.55], [-4.21, 6.28, 26.79], [0.94, 2.7, 26.45], [0.54, 1.11, 24.68], [-4.2, 6.28, 24.37], [-0.11, 3.43, 22.58], [0.55, 1.11, 22.27], [-5.23, 6.98, 20.43], [-2.79, 7.09, 20.27], [0.65, 6.69, 31.04], [-1.43, 8.12, 30.54], [-3.57, 3.98, 28.88], [0.69, 6.63, 28.55], [-1.51, 2.54, 26.79], [-3.56, 3.95, 26.45], [-0.35, 7.35, 24.68], [-1.51, 2.52, 24.35], [-4.58, 4.66, 22.64], [-0.38, 7.32, 22.25], [-2.55, 3.2, 20.5], [-0.06, 3.37, 20.2]], "relaxed_positions_A": [[-3.59, 6.25, 7.36], [-1.8, 5.04, 8.41], [-1.8, 7.46, 8.41], [-3.6, 3.75, 9.21], [-1.8, 6.25, 10.4], [-0.0, 4.99, 11.37], [-3.59, 2.51, 11.37], [-1.8, 8.75, 12.4], [-3.59, 6.25, 13.43], [-1.75, 4.98, 14.44], [-1.78, 7.5, 14.44], [-3.6, 3.89, 15.38], [-1.8, 6.18, 16.52], [-3.56, 5.0, 17.59], [-3.65, 7.58, 17.5], [-1.64, 8.36, 18.39], [-0.0, 1.25, 7.36], [-5.39, 5.04, 8.41], [-5.39, 7.46, 8.41], [-3.6, 8.75, 9.21], [-5.39, 6.25, 10.4], [-3.59, 4.99, 11.37], [-3.59, 7.51, 11.37], [1.8, 3.75, 12.4], [0.0, 1.25, 13.43], [-5.47, 5.0, 14.51], [-5.38, 7.47, 14.43], [-3.59, 8.65, 15.46], [-5.43, 6.14, 16.65], [-6.87, 5.09, 18.38], [-0.01, 2.47, 17.46], [1.77, 3.89, 18.41], [-0.0, 6.25, 7.36], [1.79, 5.04, 8.41], [-1.8, 2.46, 8.41], [-0.0, 3.75, 9.21], [1.8, 6.25, 10.4], [-3.59, 9.99, 11.37], [0.0, 2.51, 11.37], [-1.8, 3.75, 12.4], [0.0, 6.25, 13.43], [1.83, 4.96, 14.5], [-1.86, 2.48, 14.44], [-0.02, 3.66, 15.44], [1.84, 6.05, 16.58], [-0.13, 5.23, 18.17], [-3.52, 2.43, 17.12], [-1.83, 3.57, 18.3], [-3.74, 7.93, 31.12], [1.36, 4.36, 30.62], [2.81, 5.22, 28.96], [-3.71, 7.87, 28.63], [-2.31, 8.78, 26.87], [2.83, 5.2, 26.53], [2.4, 3.62, 24.73], [-2.34, 8.78, 24.44], [1.71, 5.97, 22.61], [2.35, 3.64, 22.29], [-3.38, 9.56, 20.53], [-4.55, 4.77, 20.34], [-1.05, 4.18, 31.12], [-3.14, 5.61, 30.62], [-1.68, 6.47, 28.96], [-1.01, 4.13, 28.63], [0.38, 5.03, 26.87], [-1.67, 6.45, 26.53], [-2.08, 4.86, 24.73], [0.36, 5.04, 24.42], [-2.79, 7.23, 22.66], [-2.1, 4.9, 22.28], [-0.74, 5.8, 20.31], [1.76, 5.92, 20.23], [-5.54, 5.43, 31.12], [-0.44, 1.86, 30.62], [1.01, 2.72, 28.96], [-5.5, 5.38, 28.63], [-4.11, 6.28, 26.87], [1.03, 2.7, 26.53], [0.61, 1.12, 24.74], [-4.13, 6.29, 24.44], [-0.08, 3.47, 22.64], [0.59, 1.14, 22.33], [-5.23, 7.04, 20.42], [-2.8, 7.13, 20.33], [0.75, 6.68, 31.12], [-1.34, 8.11, 30.62], [-3.48, 3.97, 28.96], [0.79, 6.62, 28.63], [-1.42, 2.53, 26.87], [-3.46, 3.95, 26.53], [-0.29, 7.36, 24.73], [-1.44, 2.53, 24.43], [-4.55, 4.69, 22.69], [-0.36, 7.34, 22.29], [-2.54, 3.27, 20.53], [-0.04, 3.41, 20.25]], "largest_force_eV_per_A": 0.06}, "run_times": ["structure search with the learned potential PET-MAD and D3 (96 atoms): 182 s on 16 vCPUs (AMD EPYC).", "r²SCAN+rVV10 relaxation of a slab in our DFT code, 3 runs (48 to 96 atoms): 77 to 244 s each on 16 vCPUs (Intel Xeon).", "r²SCAN+rVV10 single point of a slab in our DFT code, 3 runs (48 to 96 atoms): 41 to 368 s each on 16 vCPUs (Intel Xeon)."]}